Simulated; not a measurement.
{"formula": "MnMoF6", "space_group": "R-3", "property": "electric field gradients and quadrupole couplings", "method": {"name": "r²SCAN+U (U = 1.7 eV on Mn and 2.7 eV on Mo)", "program": "dft", "known_error": "In our tests on 74 crystals, none a known magnet or with a U, 83 quadrupole couplings lay typically 10% from the measured ones, but small ones can be far off, and in four salts with nearly degenerate d orbitals Fe's Mössbauer splittings were mostly 1.6 to 3 times too large."}, "notes": ["The gradients are for atoms at rest. Vzz is the tensor's principal value of largest size. A coupling is the size of eQVzz/h, for the isotope's tabulated quadrupole moment Q (Stone, IAEA, INDC(NDS)-0833, 2021).", "The gradients are those of the magnetic state, whose order, uneven filling of the orbitals or slight distortion can give a site a gradient or an asymmetry that the structure's symmetry forbids. Where it makes a site's atoms differ, the largest is given. An NQR line leaves out the hyperfine field of that order, which would split it.", "The remaining notes are on the crystal's structure and ground state.", "The gap in r²SCAN+U may be too narrow, but a U on Mo or W can also open a gap in a crystal that is really a metal.", "r²SCAN+U can choose the wrong magnetic order, or give one to a crystal that really has none."], "caution": "The crystal's structure or ground state is in some doubt; see the notes after the results.", "values": {"sites": {"Mn": {"Vzz_1e21_V_per_m2": -0.79, "asymmetry": 0.0, "Vzz_axis": "along c", "isotope": "55Mn", "quadrupole_coupling_size_MHz": 6.32, "highest_NQR_line_MHz": 1.9}, "Mo": {"Vzz_1e21_V_per_m2": 17.3, "asymmetry": 0.0, "isotope": "95Mo", "quadrupole_coupling_size_MHz": 9.21, "highest_NQR_line_MHz": 2.76}, "F": {"Vzz_1e21_V_per_m2": 9.69, "asymmetry": 0.2}}}, "structure": {"cell": {"a": 5.188, "c": 14.522}, "sites": [["Mn", "3a", 0, 0, 0], ["Mo", "3b", 0, 0, 0.5], ["F", "18f", 0.0158, 0.3794, 0.2477]], "relaxed_in": "r²SCAN+U (U = 1.7 eV on Mn and 2.7 eV on Mo)", "starting_structure": "a guess, made by putting other elements into another crystal's structure, and relaxing or resizing it with learned potentials"}, "ground_state": {"method": "r²SCAN+U", "program": "dft", "energy_above_hull_meV_per_atom": 0, "magnetic_order": "ferrimagnetic"}, "notes_on_the_results": {"notes": ["By Löwdin's projections, Mn's d orbitals hold 5.16 electrons, and dxy + dx²−y² − (dxz + dyz)/2 − dz² is −0.01, with z along the axis of Vzz. These counts move charge from anions to cations, so they compare only between sites with like neighbours, and to about 0.03 electron. A positive imbalance makes Vzz more positive, but uneven p orbitals, which aren't counted, often outweigh it.", "The remaining notes are on the crystal's structure and ground state.", "The electrons with a U may settle in several states, and this is the lowest that a search found in this cell."]}, "run_times": {"this_property": ["r²SCAN+U single point with electric field gradients (8 atoms, 7×7×7 k-mesh, spin-polarised): 28 s on 4 vCPUs (AMD EPYC).", "r²SCAN+U single point (8 atoms, 7×7×7 k-mesh, spin-polarised): 35 s on 4 vCPUs (AMD EPYC).", "Together these used 4.2 vCPU-minutes."]}}